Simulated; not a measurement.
{"formula": "Sr3Ta2O8", "space_group": "C2/c", "property": "surface energy and band edges", "of": {"face": "(1 1 0)", "termination": "SrO2, with O at 0.25 Å beneath it as cut"}, "method": {"name": "r²SCAN on a slab, with HSE06 for the band edges that are marked so", "program": "dft", "known_error": "In our tests on ten faces, ionisation energies were on average 0.4 eV off in HSE06 and 0.8 in r²SCAN, and up to 1.1 and 1.7 too low (MgO), and seven faces' affinities 0.3 and 0.4 eV off on average, and up to 0.9 and 1.2; the surface energy is untested."}, "notes": ["The band edges are the crystal's own, and leave out the face's states in the gap.", "The cut breaks 12.9 Sr–O (2.50 to 2.57 Å) bonds per nm², for the two new faces together.", "The slab is bare and stoichiometric. A learned potential (PET-OMat) chose its cut and starting positions, from which r²SCAN relaxed it, with its middle held. A reconstruction may have been missed.", "The values leave out spin–orbit coupling.", "The remaining notes are on the crystal's structure and ground state.", "In a wide-gap oxide of Ti, V, Nb, Ta, Mo or W, the gap in r²SCAN is typically 0 to 15% below the measured edge of absorption, by our tests."], "caution": "Some of these results are doubtful; see the notes after them.", "values": {"surface_energy_J_per_m2": 0.61, "ionisation_energy_eV": 4.87, "electron_affinity_eV": 0.41, "ionisation_energy_hse06_eV": 5.68, "electron_affinity_hse06_eV": 0.07, "gap_at_face_eV": 3.84, "filled_surface_states_above_valence_top_eV": 0.15, "empty_surface_states_below_conduction_bottom_eV": 0.46, "tensile_surface_stress_averaged_over_directions_N_per_m": 0.0, "outer_atoms_move_out_from_slab_middle_A": {"O": -0.11, "Sr": -0.2}}, "structure": {"cell": {"a": 9.883, "b": 9.081, "c": 9.608, "beta": 112.71}, "sites": [["Sr", "4e", 0, 0.2392, 0.25], ["Sr", "8f", 0.1845, 0.0535, 0.0028], ["Ta", "8f", 0.0669, 0.3571, 0.6227], ["O", "8f", -0.0468, 0.4498, 0.0867], ["O", "8f", 0.0554, 0.1774, 0.521], ["O", "8f", 0.1199, 0.2914, 0.846], ["O", "8f", 0.231, 0.0882, 0.2969]], "relaxed_in": "r²SCAN", "starting_structure": "a calculated one from the Materials Project", "slab": {"atoms": 78, "thickness_A": 19.3, "surface_cell": {"a": 6.71, "b": 9.61, "gamma": 73.5}}}, "ground_state": {"method": "r²SCAN", "program": "dft", "energy_above_hull_meV_per_atom": 68, "magnetic_order": "none"}, "notes_on_the_results": {"notes": ["The lowest of the face's empty states lies only 0.88 eV under the vacuum level, and so may reach well outside the face.", "The remaining notes are on the crystal's structure and ground state.", "The crystal's relaxation moved far from the starting structure."]}, "run_times": {"this_property": ["The learned potential PET-OMat, first guess at the structure, which DFT may not use (26 atoms): 14 s on 4 vCPUs (Intel Xeon).", "The learned potential PET-OMat, screening and relaxations of candidate slabs, 4 runs: from 3.0 min (at most 128 atoms, 1 face) to 16 min (at most 128 atoms, 15 faces) on 16 vCPUs (AMD EPYC), summing to 32 min.", "r²SCAN relaxation in a fixed cell, 2 runs (52 atoms, 6 k-points, cell with vacuum): 74 s (6 steps) and 5.5 min (7 steps) on 4 vCPUs (AMD EPYC).", "r²SCAN relaxation in a fixed cell, 6 runs (cell with vacuum): from 26 s (52 atoms, 9 k-points, 6 steps) to 3.7 min (156 atoms, 6 k-points, 7 steps) on 16 vCPUs, summing to 7.6 min.", "r²SCAN single point, 5 runs: from 12 s (26 atoms, 24 k-points) to 81 s (52 atoms, 9 k-points, cell with vacuum) on 4 vCPUs, summing to 3.2 min.", "r²SCAN single point, 12 runs: from 10 s (52 atoms, 4 k-points, cell with vacuum) to 2.2 min (156 atoms, 6 k-points, cell with vacuum) on 16 vCPUs (AMD EPYC), summing to 8.5 min.", "r²SCAN single point with band energies, 4 runs (cell with vacuum): from 58 s (78 atoms, 9 k-points, bands at 20 k-points) to 6.0 min (156 atoms, 6 k-points, bands at 17 k-points) on 16 vCPUs (AMD EPYC), summing to 8.9 min.", "r²SCAN single point with band energies, 2 runs (26 atoms, bands at 1 k-point): 11 s (12 k-points) and 11 s (18 k-points) on 4 vCPUs (AMD EPYC).", "HSE06 single point with band energies (26 atoms, 12 k-points, bands at 1 k-point): 16 s on 16 vCPUs (AMD EPYC).", "HSE06 single point, 4 runs (cell with vacuum): from 39 s (52 atoms, 4 k-points) to 2.4 min (104 atoms, 2 k-points) on 16 vCPUs (AMD EPYC), summing to 5.0 min.", "Together these used 17 vCPU-hours.", "These runs were for 4 cuts of its faces together."]}}